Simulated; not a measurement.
{"series": "Loss of X from MnX as a radical, in the gas", "what_changes": "the ligand X", "about": "These values are gathered from the members' own records, and the series may have further members that aren't given here. A pair of members is compared in the methods that have both. The methods disagree on it if two put it in opposite orders, each by more than any stated margin, and it's otherwise too close to tell if one is within that margin. Signs are counted likewise. A percentage is null where the mean size is within the margin. Agreement between methods doesn't show that they're right.", "quantities": [{"quantity": "the reaction's enthalpy at 298 K, in kJ/mol", "methods_and_checks": ["Single points, in Gaussian bases, on PBE0-D3(BJ) structures, with shared vibrational and spin–orbit terms. CCSD(T) is in a triple-zeta basis, with MP2's correction to quadruple zeta. A member may never have been made. The check that follows covers only the members that are marked as within it. On 30 measured transition metals' bond enthalpies (nearly all to F, Cl or methyl, and none of them to Zr or Hf), ωB97M-V is off by a mean of 18 kJ/mol (4.8%), and passes the marks that were set beforehand."], "members": [{"member": "MnF (X = F)", "note": "It's within the check.", "ωB97M-V": 429.9, "PBE0-D3(BJ)": 462.3, "r²SCAN-D4": 502.6, "ωB97M(2)": 450.2, "CCSD(T)": 441.5}, {"member": "MnCl (X = Cl)", "note": "It's within the check.", "ωB97M-V": 327.8, "PBE0-D3(BJ)": 368.2, "r²SCAN-D4": 399.7, "ωB97M(2)": 347.8, "CCSD(T)": 333.4}, {"member": "MnBr (X = Br)", "note": "It's within the check.", "ωB97M-V": 260.8, "PBE0-D3(BJ)": 311.5, "r²SCAN-D4": 342.5, "ωB97M(2)": 293.8, "CCSD(T)": 279.3}, {"member": "MnI (X = I)", "note": "It's within the check.", "ωB97M-V": 189.2, "PBE0-D3(BJ)": 243.6, "r²SCAN-D4": 269.2, "ωB97M(2)": 225.7, "CCSD(T)": 209.5}], "agreement": {"margin": 4.0, "all methods": {"on_each_member's_sign": {"agree": 4, "disagree": 0}, "on_each_pair's_order": {"agree": 6, "disagree": 0}}, "PBE0-D3(BJ) against ωB97M-V": {"on_each_member's_sign": {"agree": 4, "disagree": 0}, "on_each_pair's_order": {"agree": 6, "disagree": 0}, "mean_difference": 44.5, "mean_absolute_difference_as_percent_of_the_mean_size": 14.7, "mean_absolute_difference_in_changes_between_members_as_percent_of_their_mean_size": 9.7}, "r²SCAN-D4 against ωB97M-V": {"on_each_member's_sign": {"agree": 4, "disagree": 0}, "on_each_pair's_order": {"agree": 6, "disagree": 0}, "mean_difference": 76.6, "mean_absolute_difference_as_percent_of_the_mean_size": 25.4, "mean_absolute_difference_in_changes_between_members_as_percent_of_their_mean_size": 4.7}, "ωB97M(2) against ωB97M-V": {"on_each_member's_sign": {"agree": 4, "disagree": 0}, "on_each_pair's_order": {"agree": 6, "disagree": 0}, "mean_difference": 27.5, "mean_absolute_difference_as_percent_of_the_mean_size": 9.1, "mean_absolute_difference_in_changes_between_members_as_percent_of_their_mean_size": 7.9}, "CCSD(T) against ωB97M-V": {"on_each_member's_sign": {"agree": 4, "disagree": 0}, "on_each_pair's_order": {"agree": 6, "disagree": 0}, "mean_difference": 14.0, "mean_absolute_difference_as_percent_of_the_mean_size": 4.6, "mean_absolute_difference_in_changes_between_members_as_percent_of_their_mean_size": 6.5}}}, {"quantity": "the length of the bond that breaks, in Å", "methods_and_checks": ["Relaxed in PBE0-D3(BJ), in the DFT code. On 33 measured gas-phase bond lengths, PBE0-D3(BJ) is off by a mean of 0.009 Å (0.5%), and passes the marks that were set beforehand."], "members": [{"member": "MnF (X = F)", "PBE0-D3(BJ)": 1.83}, {"member": "MnCl (X = Cl)", "PBE0-D3(BJ)": 2.233}, {"member": "MnBr (X = Br)", "PBE0-D3(BJ)": 2.381}, {"member": "MnI (X = I)", "PBE0-D3(BJ)": 2.593}]}]}